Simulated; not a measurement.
{"series": "Fluorite oxides with 2 Y on cation sites and 2 F on anion sites, in a cell of 32 formula units, stress-free", "what_changes": "the host", "about": "These values are gathered from the members' own records, and the series may have further members that aren't given here. A pair of members is compared in the methods that have both. The methods disagree on it if two put it in opposite orders, each by more than any stated margin, and it's otherwise too close to tell if one is within that margin. Signs are counted likewise. A percentage is null where the mean size is within the margin. Agreement between methods doesn't show that they're right.", "quantities": [{"quantity": "the monoclinic (P2₁/c) phase's energy over the polar phase's, in meV per formula unit", "methods_and_checks": ["DFT, from structures that the learned potential PET-MAD proposed. Each semilocal functional has its own relaxations, and any other method is a single point on those of r²SCAN+rVV10. The nearest checks against measurements follow, for r²SCAN+rVV10. The tetragonal phase's energy over the monoclinic's at 0 K, against the heats of that change in hot HfO2 and ZrO2: 28% too high on 2 values (mark 30%); the change is 98% off. This missed our marks. Whether the dopants with which one lab found a high remanent polarisation (Y, La, Sr, Ba, Nd, Sm and Er) favour polar over monoclinic HfO2, at 6.25%, more than those with a low one (Al, Ga, In, Mg, Co and Ni): 42 of 42 pairs go the right way. This met our marks. The order within either group wasn't tested. Which way HfO2's phases move with more Y, Sr, Ba, Mg or Ce, against experiment: 5 of 6 go the right way. This met our marks. The wrong one is Mg's."], "members": [{"member": "Hf0.5Zr0.5O2", "r²SCAN+rVV10": -30.0, "r²SCAN": -47.0, "PBEsol": -48.2, "LDA": -35.2, "HSE06": -58.7}, {"member": "HfO2", "r²SCAN+rVV10": -35.5, "r²SCAN": -52.9, "PBEsol": -52.6, "LDA": -40.9, "HSE06": -62.2}, {"member": "ZrO2", "r²SCAN+rVV10": -25.8, "r²SCAN": -42.1, "PBEsol": -44.7, "LDA": -31.4, "HSE06": -55.9}], "agreement": {"margin": 2.0, "all methods": {"on_each_member's_sign": {"agree": 3, "disagree": 0}, "on_each_pair's_order": {"agree": 3, "disagree": 0}}, "r²SCAN against r²SCAN+rVV10": {"on_each_member's_sign": {"agree": 3, "disagree": 0}, "on_each_pair's_order": {"agree": 3, "disagree": 0}, "mean_difference": -16.9, "mean_absolute_difference_as_percent_of_the_mean_size": 55.5, "mean_absolute_difference_in_changes_between_members_as_percent_of_their_mean_size": 11.3}, "PBEsol against r²SCAN+rVV10": {"on_each_member's_sign": {"agree": 3, "disagree": 0}, "on_each_pair's_order": {"agree": 3, "disagree": 0}, "mean_difference": -18.1, "mean_absolute_difference_as_percent_of_the_mean_size": 59.4, "mean_absolute_difference_in_changes_between_members_as_percent_of_their_mean_size": 18.6}, "LDA against r²SCAN+rVV10": {"on_each_member's_sign": {"agree": 3, "disagree": 0}, "on_each_pair's_order": {"agree": 3, "disagree": 0}, "mean_difference": -5.4, "mean_absolute_difference_as_percent_of_the_mean_size": 17.7, "mean_absolute_difference_in_changes_between_members_as_percent_of_their_mean_size": 4.1}, "HSE06 against r²SCAN+rVV10": {"on_each_member's_sign": {"agree": 3, "disagree": 0}, "on_each_pair's_order": {"agree": 3, "disagree": 0}, "mean_difference": -28.5, "mean_absolute_difference_as_percent_of_the_mean_size": 93.6, "mean_absolute_difference_in_changes_between_members_as_percent_of_their_mean_size": 35.1}}}, {"quantity": "the tetragonal (P4₂/nmc) phase's energy over the polar phase's, in meV per formula unit", "methods_and_checks": ["DFT, from structures that the learned potential PET-MAD proposed. Each semilocal functional has its own relaxations, and any other method is a single point on those of r²SCAN+rVV10. The nearest checks against measurements follow, for r²SCAN+rVV10. The tetragonal phase's energy over the monoclinic's at 0 K, against the heats of that change in hot HfO2 and ZrO2: 28% too high on 2 values (mark 30%); the change is 98% off. This missed our marks. Whether the dopants with which one lab found a high remanent polarisation (Y, La, Sr, Ba, Nd, Sm and Er) favour polar over monoclinic HfO2, at 6.25%, more than those with a low one (Al, Ga, In, Mg, Co and Ni): 42 of 42 pairs go the right way. This met our marks. The order within either group wasn't tested. Which way HfO2's phases move with more Y, Sr, Ba, Mg or Ce, against experiment: 5 of 6 go the right way. This met our marks. The wrong one is Mg's."], "members": [{"member": "Hf0.5Zr0.5O2", "note": "Its own record lists a doubt. Of the Hf and Zr that could have eight bonds in the tetragonal cell, fewer keep them in r²SCAN (57%) than in r²SCAN+rVV10 (87%). So that cell has distorted there, and part of the difference between the functionals is one of structure.", "r²SCAN+rVV10": 48.6, "PBEsol": 45.1, "LDA": 33.7, "HSE06": 49.6}, {"member": "HfO2", "note": "Its own record lists a doubt. The cell that is listed as tetragonal is so only on average. It has distorted with the cell's own period, and only 50% of the Hf and Zr that could have eight bonds keep them. An undistorted tetragonal phase would lie higher.", "r²SCAN+rVV10": 69.1, "r²SCAN": 68.3, "PBEsol": 62.8, "LDA": 57.4, "HSE06": 63.7}, {"member": "ZrO2", "r²SCAN+rVV10": 26.2, "r²SCAN": 29.8, "PBEsol": 25.6, "LDA": 9.6, "HSE06": 31.6}]}, {"quantity": "the polar phase's gap, in eV", "methods_and_checks": ["DFT, from structures that the learned potential PET-MAD proposed. Each semilocal functional has its own relaxations, and any other method is a single point on those of r²SCAN+rVV10. The gap counts a defect's level. The nearest checks against measurements follow. The HSE06 gap, against a film of Hf0.5Zr0.5O2: 6% too high on 1 value (mark 10%). This met our marks."], "members": [{"member": "Hf0.5Zr0.5O2", "r²SCAN+rVV10": 4.58, "r²SCAN": 4.58, "PBEsol": 4.03, "LDA": 4.05, "HSE06": 5.71}, {"member": "HfO2", "r²SCAN+rVV10": 4.95, "r²SCAN": 4.96, "PBEsol": 4.36, "LDA": 4.34, "HSE06": 6.11}, {"member": "ZrO2", "r²SCAN+rVV10": 4.43, "r²SCAN": 4.43, "PBEsol": 3.89, "LDA": 3.92, "HSE06": 5.54}], "agreement": {"margin": 0.03, "all methods": {"on_each_member's_sign": {"agree": 3, "disagree": 0}, "on_each_pair's_order": {"agree": 3, "disagree": 0}}, "r²SCAN against r²SCAN+rVV10": {"on_each_member's_sign": {"agree": 3, "disagree": 0}, "on_each_pair's_order": {"agree": 3, "disagree": 0}, "mean_difference": 0.00333, "mean_absolute_difference_as_percent_of_the_mean_size": 0.1, "mean_absolute_difference_in_changes_between_members_as_percent_of_their_mean_size": 1.9}, "PBEsol against r²SCAN+rVV10": {"on_each_member's_sign": {"agree": 3, "disagree": 0}, "on_each_pair's_order": {"agree": 3, "disagree": 0}, "mean_difference": -0.56, "mean_absolute_difference_as_percent_of_the_mean_size": 12.0, "mean_absolute_difference_in_changes_between_members_as_percent_of_their_mean_size": 9.6}, "LDA against r²SCAN+rVV10": {"on_each_member's_sign": {"agree": 3, "disagree": 0}, "on_each_pair's_order": {"agree": 3, "disagree": 0}, "mean_difference": -0.55, "mean_absolute_difference_as_percent_of_the_mean_size": 11.8, "mean_absolute_difference_in_changes_between_members_as_percent_of_their_mean_size": 19.2}, "HSE06 against r²SCAN+rVV10": {"on_each_member's_sign": {"agree": 3, "disagree": 0}, "on_each_pair's_order": {"agree": 3, "disagree": 0}, "mean_difference": 1.13, "mean_absolute_difference_as_percent_of_the_mean_size": 24.4, "mean_absolute_difference_in_changes_between_members_as_percent_of_their_mean_size": 9.6}}}, {"quantity": "the barrier to uniform reversal by the tetragonal structure, in meV per formula unit", "methods_and_checks": ["DFT, from structures that the learned potential PET-MAD proposed. Each semilocal functional has its own relaxations, and any other method is a single point on those of r²SCAN+rVV10. A barrier is its top over the starting state, so it leaves out the larger climb from any lower structure on the way. Barriers have no measured values. The nearest checks against measurements follow, for r²SCAN+rVV10. The steepest slope of a uniform reversal's energy against its polarisation, on the route where it's least, against the coercive fields along c of (111) HfO2 films with Ce, Y or Zr: 7.7 times as large on 5 values (mark 50%). This missed our marks. Films switch by nuclei and moving walls."], "members": [{"member": "Hf0.5Zr0.5O2", "r²SCAN+rVV10": 60.8, "r²SCAN": 59.3, "PBEsol": 57.5, "LDA": 55.5, "HSE06": 58.2}, {"member": "HfO2", "r²SCAN+rVV10": 79.9, "r²SCAN": 78.2, "PBEsol": 74.5, "LDA": 73.0, "HSE06": 74.9}, {"member": "ZrO2", "r²SCAN+rVV10": 43.2, "r²SCAN": 42.1, "PBEsol": 41.9, "LDA": 38.9, "HSE06": 42.0}], "agreement": {"margin": 2.0, "all methods": {"on_each_member's_sign": {"agree": 3, "disagree": 0}, "on_each_pair's_order": {"agree": 3, "disagree": 0}}, "r²SCAN against r²SCAN+rVV10": {"on_each_member's_sign": {"agree": 3, "disagree": 0}, "on_each_pair's_order": {"agree": 3, "disagree": 0}, "mean_difference": -1.43, "mean_absolute_difference_as_percent_of_the_mean_size": 2.3, "mean_absolute_difference_in_changes_between_members_as_percent_of_their_mean_size": 1.6}, "PBEsol against r²SCAN+rVV10": {"on_each_member's_sign": {"agree": 3, "disagree": 0}, "on_each_pair's_order": {"agree": 3, "disagree": 0}, "mean_difference": -3.33, "mean_absolute_difference_as_percent_of_the_mean_size": 5.4, "mean_absolute_difference_in_changes_between_members_as_percent_of_their_mean_size": 11.2}, "LDA against r²SCAN+rVV10": {"on_each_member's_sign": {"agree": 3, "disagree": 0}, "on_each_pair's_order": {"agree": 3, "disagree": 0}, "mean_difference": -5.5, "mean_absolute_difference_as_percent_of_the_mean_size": 9.0, "mean_absolute_difference_in_changes_between_members_as_percent_of_their_mean_size": 7.1}, "HSE06 against r²SCAN+rVV10": {"on_each_member's_sign": {"agree": 3, "disagree": 0}, "on_each_pair's_order": {"agree": 3, "disagree": 0}, "mean_difference": -2.93, "mean_absolute_difference_as_percent_of_the_mean_size": 4.8, "mean_absolute_difference_in_changes_between_members_as_percent_of_their_mean_size": 10.4}}}, {"quantity": "the barrier to uniform reversal across the cation planes, in meV per formula unit", "methods_and_checks": ["DFT, from structures that the learned potential PET-MAD proposed. Each semilocal functional has its own relaxations, and any other method is a single point on those of r²SCAN+rVV10. A barrier is its top over the starting state, so it leaves out the larger climb from any lower structure on the way. Barriers have no measured values. The nearest checks against measurements follow, for r²SCAN+rVV10. The steepest slope of a uniform reversal's energy against its polarisation, on the route where it's least, against the coercive fields along c of (111) HfO2 films with Ce, Y or Zr: 7.7 times as large on 5 values (mark 50%). This missed our marks. Films switch by nuclei and moving walls."], "members": [{"member": "Hf0.5Zr0.5O2", "r²SCAN+rVV10": 141.2, "r²SCAN": 153.0, "PBEsol": 145.5, "LDA": 143.6, "HSE06": 172.1}, {"member": "HfO2", "r²SCAN+rVV10": 159.9, "r²SCAN": 172.2, "PBEsol": 162.4, "LDA": 153.7, "HSE06": 189.5}, {"member": "ZrO2", "r²SCAN+rVV10": 126.0, "r²SCAN": 137.9, "PBEsol": 131.6, "LDA": 129.8, "HSE06": 158.0}], "agreement": {"margin": 2.0, "all methods": {"on_each_member's_sign": {"agree": 3, "disagree": 0}, "on_each_pair's_order": {"agree": 3, "disagree": 0}}, "r²SCAN against r²SCAN+rVV10": {"on_each_member's_sign": {"agree": 3, "disagree": 0}, "on_each_pair's_order": {"agree": 3, "disagree": 0}, "mean_difference": 12.0, "mean_absolute_difference_as_percent_of_the_mean_size": 8.4, "mean_absolute_difference_in_changes_between_members_as_percent_of_their_mean_size": 1.5}, "PBEsol against r²SCAN+rVV10": {"on_each_member's_sign": {"agree": 3, "disagree": 0}, "on_each_pair's_order": {"agree": 3, "disagree": 0}, "mean_difference": 4.13, "mean_absolute_difference_as_percent_of_the_mean_size": 2.9, "mean_absolute_difference_in_changes_between_members_as_percent_of_their_mean_size": 9.1}, "LDA against r²SCAN+rVV10": {"on_each_member's_sign": {"agree": 3, "disagree": 0}, "on_each_pair's_order": {"agree": 3, "disagree": 0}, "mean_difference": 0.0, "mean_absolute_difference_as_percent_of_the_mean_size": 2.9, "mean_absolute_difference_in_changes_between_members_as_percent_of_their_mean_size": 29.5}, "HSE06 against r²SCAN+rVV10": {"on_each_member's_sign": {"agree": 3, "disagree": 0}, "on_each_pair's_order": {"agree": 3, "disagree": 0}, "mean_difference": 30.8, "mean_absolute_difference_as_percent_of_the_mean_size": 21.7, "mean_absolute_difference_in_changes_between_members_as_percent_of_their_mean_size": 7.1}}}, {"quantity": "the barrier on the lowest free path found, in meV per formula unit", "methods_and_checks": ["DFT, from structures that the learned potential PET-MAD proposed. Each semilocal functional has its own relaxations, and any other method is a single point on those of r²SCAN+rVV10. A barrier is its top over the starting state, so it leaves out the larger climb from any lower structure on the way. On a free path the rows of atoms needn't reverse in step, so its barrier depends on the cell's size. The main method is r²SCAN+rVV10. The other methods have only the saddle that is highest in the main one. Barriers have no measured values. The nearest checks against measurements follow, for r²SCAN+rVV10. The steepest slope of a uniform reversal's energy against its polarisation, on the route where it's least, against the coercive fields along c of (111) HfO2 films with Ce, Y or Zr: 7.7 times as large on 5 values (mark 50%). This missed our marks. Films switch by nuclei and moving walls."], "members": [{"member": "Hf0.5Zr0.5O2", "r²SCAN+rVV10": 47.6, "r²SCAN": 52.0, "PBEsol": 47.8, "LDA": 47.1, "HSE06": 57.9}, {"member": "HfO2", "r²SCAN+rVV10": 49.3, "r²SCAN": 53.6, "PBEsol": 48.9, "LDA": 48.4, "HSE06": 58.9}, {"member": "ZrO2", "note": "Its rows are in step at its top.", "r²SCAN+rVV10": 40.9, "r²SCAN": 40.2, "PBEsol": 39.5, "LDA": 35.9, "HSE06": 39.9}], "agreement": {"margin": 2.0, "all methods": {"on_each_member's_sign": {"agree": 3, "disagree": 0}, "on_each_pair's_order": {"agree": 2, "disagree": 0, "too_close_to_tell": 1}}, "r²SCAN against r²SCAN+rVV10": {"on_each_member's_sign": {"agree": 3, "disagree": 0}, "on_each_pair's_order": {"agree": 2, "disagree": 0, "too_close_to_tell": 1}, "mean_difference": 2.67, "mean_absolute_difference_as_percent_of_the_mean_size": 6.8, "mean_absolute_difference_in_changes_between_members_as_percent_of_their_mean_size": 60.7}, "PBEsol against r²SCAN+rVV10": {"on_each_member's_sign": {"agree": 3, "disagree": 0}, "on_each_pair's_order": {"agree": 2, "disagree": 0, "too_close_to_tell": 1}, "mean_difference": -0.533, "mean_absolute_difference_as_percent_of_the_mean_size": 1.5, "mean_absolute_difference_in_changes_between_members_as_percent_of_their_mean_size": 19.0}, "LDA against r²SCAN+rVV10": {"on_each_member's_sign": {"agree": 3, "disagree": 0}, "on_each_pair's_order": {"agree": 2, "disagree": 0, "too_close_to_tell": 1}, "mean_difference": -2.13, "mean_absolute_difference_as_percent_of_the_mean_size": 4.6, "mean_absolute_difference_in_changes_between_members_as_percent_of_their_mean_size": 53.6}, "HSE06 against r²SCAN+rVV10": {"on_each_member's_sign": {"agree": 3, "disagree": 0}, "on_each_pair's_order": {"agree": 2, "disagree": 0, "too_close_to_tell": 1}, "mean_difference": 6.3, "mean_absolute_difference_as_percent_of_the_mean_size": 15.2, "mean_absolute_difference_in_changes_between_members_as_percent_of_their_mean_size": 134.5}}}, {"quantity": "the polarisation that reverses by the tetragonal structure, in μC/cm²", "methods_and_checks": ["DFT, from structures that the learned potential PET-MAD proposed. Each semilocal functional has its own relaxations, and any other method is a single point on those of r²SCAN+rVV10. The nearest checks against measurements follow, for r²SCAN+rVV10. The polarisation by the tetragonal route, against spontaneous ones inferred from Y-doped HfO2 films: 12% off on 3 values (mark 20%). This met our marks. That polarisation, against √3 times the remanent one of (111) HfO2 films with Ce, Y or Zr: 2.1 times as large on 5 values (mark 20%); the changes are 46% off; 2 of 2 go the right way. This missed our marks. A remanent value counts only the part of a film that is polar and switches."], "members": [{"member": "Hf0.5Zr0.5O2", "r²SCAN+rVV10": 50.1, "r²SCAN": 48.3, "PBEsol": 50.7, "LDA": 52.7}, {"member": "HfO2", "r²SCAN+rVV10": 50.1, "r²SCAN": 48.4, "PBEsol": 50.5, "LDA": 52.8}, {"member": "ZrO2", "r²SCAN+rVV10": 49.7, "r²SCAN": 47.8, "PBEsol": 50.4, "LDA": 52.2}], "agreement": {"margin": 0.3, "all methods": {"on_each_member's_sign": {"agree": 3, "disagree": 0}, "on_each_pair's_order": {"agree": 0, "disagree": 0, "too_close_to_tell": 3}}, "r²SCAN against r²SCAN+rVV10": {"on_each_member's_sign": {"agree": 3, "disagree": 0}, "on_each_pair's_order": {"agree": 2, "disagree": 0, "too_close_to_tell": 1}, "mean_difference": -1.8, "mean_absolute_difference_as_percent_of_the_mean_size": 3.6, "mean_absolute_difference_in_changes_between_members_as_percent_of_their_mean_size": null}, "PBEsol against r²SCAN+rVV10": {"on_each_member's_sign": {"agree": 3, "disagree": 0}, "on_each_pair's_order": {"agree": 0, "disagree": 0, "too_close_to_tell": 3}, "mean_difference": 0.567, "mean_absolute_difference_as_percent_of_the_mean_size": 1.1, "mean_absolute_difference_in_changes_between_members_as_percent_of_their_mean_size": null}, "LDA against r²SCAN+rVV10": {"on_each_member's_sign": {"agree": 3, "disagree": 0}, "on_each_pair's_order": {"agree": 2, "disagree": 0, "too_close_to_tell": 1}, "mean_difference": 2.6, "mean_absolute_difference_as_percent_of_the_mean_size": 5.2, "mean_absolute_difference_in_changes_between_members_as_percent_of_their_mean_size": null}}}, {"quantity": "the polarisation that reverses across the cation planes, in μC/cm²", "methods_and_checks": ["DFT, from structures that the learned potential PET-MAD proposed. Each semilocal functional has its own relaxations, and any other method is a single point on those of r²SCAN+rVV10. The nearest checks against measurements follow, for r²SCAN+rVV10. The polarisation by the tetragonal route, against spontaneous ones inferred from Y-doped HfO2 films: 12% off on 3 values (mark 20%). This met our marks. That polarisation, against √3 times the remanent one of (111) HfO2 films with Ce, Y or Zr: 2.1 times as large on 5 values (mark 20%); the changes are 46% off; 2 of 2 go the right way. This missed our marks. A remanent value counts only the part of a film that is polar and switches."], "members": [{"member": "Hf0.5Zr0.5O2", "r²SCAN+rVV10": 65.2, "r²SCAN": 66.4, "PBEsol": 65.0, "LDA": 64.9}, {"member": "HfO2", "r²SCAN+rVV10": 66.0, "r²SCAN": 67.3, "PBEsol": 65.9, "LDA": 65.6}, {"member": "ZrO2", "r²SCAN+rVV10": 64.6, "r²SCAN": 65.9, "PBEsol": 64.5, "LDA": 64.4}], "agreement": {"margin": 0.3, "all methods": {"on_each_member's_sign": {"agree": 3, "disagree": 0}, "on_each_pair's_order": {"agree": 3, "disagree": 0}}, "r²SCAN against r²SCAN+rVV10": {"on_each_member's_sign": {"agree": 3, "disagree": 0}, "on_each_pair's_order": {"agree": 3, "disagree": 0}, "mean_difference": 1.27, "mean_absolute_difference_as_percent_of_the_mean_size": 1.9, "mean_absolute_difference_in_changes_between_members_as_percent_of_their_mean_size": 7.1}, "PBEsol against r²SCAN+rVV10": {"on_each_member's_sign": {"agree": 3, "disagree": 0}, "on_each_pair's_order": {"agree": 3, "disagree": 0}, "mean_difference": -0.133, "mean_absolute_difference_as_percent_of_the_mean_size": 0.2, "mean_absolute_difference_in_changes_between_members_as_percent_of_their_mean_size": 7.1}, "LDA against r²SCAN+rVV10": {"on_each_member's_sign": {"agree": 3, "disagree": 0}, "on_each_pair's_order": {"agree": 3, "disagree": 0}, "mean_difference": -0.3, "mean_absolute_difference_as_percent_of_the_mean_size": 0.5, "mean_absolute_difference_in_changes_between_members_as_percent_of_their_mean_size": 14.3}}}]}